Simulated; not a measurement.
{"subject": "Diffusion of one Sb adatom at an A step (with a square microfacet) of Cu(111)", "series": ["Adatoms at an A step (with a square microfacet) of Cu(111), in which the adatom changes", "Sb adatoms at an A step (with a square microfacet) of metals' close-packed faces, in which the substrate's metal changes"], "substrate": "The cell has Cu₈₀ and one adatom, in 10.07 × 10.38 Å at 90°, and is 23.7 Å high. It was cut from the fcc crystal (a = 3.561 Å in r²SCAN+rVV10), with close-packed rows along x, and its lowest 40 atoms are held. The slab is the vicinal (3 2 2) face, whose straight steps have no kinks and lie only four or five rows apart. The clean slab was relaxed in each semilocal method, also from one random shake, which found nothing lower by over 0.02 eV. No other reconstruction was tried, whatever the real face does.", "method": {"r²SCAN+rVV10": "Plane-wave PAW in the DFT code, with a cutoff of 450 eV (the middle of a smooth one), 3 × 3 k-points centred on Γ, Gaussian smearing of 0.15 eV extrapolated to zero, and a dipole correction. Sites and saddles were run without spin, unless a test of each found a lower magnetic state. Each site and saddle is converged to 0.03 eV/Å on DFT's own forces, and each saddle's DFT curvature along its path is negative or nearly zero, unless a doubt says otherwise. Forces had an SCF tolerance of 1e-6 eV an atom, which is looser than the default. Each energy had the default, and the program's search for lower electronic states.", "PBEsol": "Converged in the same way at its own lattice constant (+0.1%), with a cutoff of 420 eV. Its points began at r²SCAN+rVV10's, and it had no search of its own for other sites or paths.", "RPBE": "Converged in the same way at its own lattice constant (+3.2%), with a cutoff of 420 eV. Its points began at r²SCAN+rVV10's, and it had no search of its own for other sites or paths.", "search": "The learned potential PET-MAD-S v1.6.0, corrected to this case's 23 r²SCAN+rVV10 points, proposed the structures. From 18 unlike places it found 4 sites and traced 3 paths between sites, and 1 exchange with one surface atom, of which DFT followed the lowest if it came within about 0.6 eV of the hops. Every energy here is DFT's, but which sites a saddle joins, and the stability of each point in other directions, rest on that corrected potential.", "left_out": "The energies have no zero-point or thermal part, and no spin–orbit coupling. The cell is neutral, and the surface has no defects but those named."}, "known_errors": ["Against 5 measured barriers along steps, r²SCAN+rVV10's median error is 35% (0.27 eV), and against 10 measured Ehrlich–Schwoebel barriers it is 0.15 eV (120% of their mean size), with 0.68 eV the worst. PBEsol's are 39% and 136%, and RPBE's 30% and 98%. Always guessing the median measured value would err by 18% and 0.05 eV (44%), so both miss our marks. It was noticed afterwards that one measured descent probably counts from a trap at the step's brink. Counted so, r²SCAN+rVV10's median error falls to 0.10 eV (85%), which still misses. Real steps have kinks, at which descent can be easier. On flat faces, mostly of metals, r²SCAN+rVV10's barriers have a median error of 26% against 87 measurements, which misses our mark of 20%.", "Against 26 measured adsorption energies of metal atoms, nearly all on metals, r²SCAN+rVV10's median error is 26% (0.53 eV; always guessing the measured median gives 15%), and it binds too strongly in 21. That misses our mark of 10%.", "A harder search from other starts, begun on another potential, was made for 7 random cases of this sort (1 slower one had not ended, and may do worse). It changed none of 27 barriers by over 0.03 eV, and 1 more had a value in only one of the searches. Rearranged structures are only met by chance, and it met one over 0.1 eV below the usual search's lowest in none of those cases.", "In 4 random cases at steps, one more layer with a finer k-mesh and more vacuum changed barriers by a mean of 0.02 eV (4% of their mean size) and at most 0.05 eV, and adsorption energies by a mean of 0.01 eV (1% or less of their mean size) and at most 0.01 eV. It changed one case's Ehrlich–Schwoebel barriers by more, from +0.09 to -0.06 eV by a hop, and from -0.07 to -0.16 by exchange. Wider terraces weren't tried. "], "meanings": "An adsorption energy is from the clean slab and the free atom, and is negative where the atom binds. The terrace's hop runs along the step, between the first and second rows behind the edge's own. A barrier for descending counts from the lowest site at the brink, or from the terrace's if the brink has none. An Ehrlich–Schwoebel barrier is the descent's saddle less that of the terrace's hop. In an exchange the adatom takes the place of an atom of the edge, and pushes it out to the step's foot. Exchange on the terrace and along the foot isn't covered, though on some (100) faces it is the terrace's easier move.", "energies_eV": {"barrier for hopping on the terrace": {"r²SCAN+rVV10": 0.052, "PBEsol": 0.05, "RPBE": 0.048}, "barrier for hopping along the step's foot": {"r²SCAN+rVV10": 0.343, "PBEsol": 0.342, "RPBE": 0.322}, "barrier for descending by a hop": {"r²SCAN+rVV10": 0.667, "PBEsol": 0.666, "RPBE": 0.596}, "Ehrlich–Schwoebel barrier, by a hop": {"r²SCAN+rVV10": 0.515, "PBEsol": 0.513, "RPBE": 0.424}, "barrier for descending by exchange": {"r²SCAN+rVV10": 0.14, "PBEsol": 0.147, "RPBE": 0.113}, "Ehrlich–Schwoebel barrier, by exchange": {"r²SCAN+rVV10": -0.013, "PBEsol": -0.007, "RPBE": -0.059}, "energy at the step's foot, from the terrace": {"r²SCAN+rVV10": -0.961, "PBEsol": -0.963, "RPBE": -0.779}, "adsorption energy at the step's foot": {"r²SCAN+rVV10": -4.309, "PBEsol": -4.51, "RPBE": -3.389}}, "agreement_between_methods": ["The barrier for hopping along the step's foot spans 0.021 eV among these 3 methods, or 6% of their mean size.", "The adsorption energy at the step's foot spans 1.121 eV among these 3 methods, or 28% of their mean size.", "Of descent by a hop and descent by exchange, descent by exchange is lower in r²SCAN+rVV10, PBEsol and RPBE.", "They agree on the sign of each energy that more than one of them gives."], "rates_per_second": {"about": "At 25, 100, 250 and 400 °C, for crossing one copy of that saddle from the site that its barrier counts from, by transition-state theory with no tunnelling or recrossing. Every method takes r²SCAN+rVV10's prefactors, which treat the adatom alone, on a held slab, as a quantum harmonic oscillator. The prefactors haven't been checked against measurements, and an error of 0.1 eV in a barrier changes a rate 49-fold at 25 °C and 5.6-fold at 400 °C.", "hopping on the terrace": {"prefactor": "1.7e12, 1.7e12, 1.7e12, 1.7e12 (from vibrations of 1.9, 2.0 and 4.8 THz at the site, and 2.3 and 4.8 THz across the saddle)", "note": "The barrier is under 3 kT from 25 °C in r²SCAN+rVV10, PBEsol and RPBE. The motion is then no longer by separate hops, and the rate is only a scale.", "r²SCAN+rVV10": "2.2e11, 3.3e11, 5.2e11, 6.8e11", "PBEsol": "2.4e11, 3.5e11, 5.5e11, 7.0e11", "RPBE": "2.6e11, 3.7e11, 5.7e11, 7.3e11", "fastest_over_slowest": "1.2, 1.1, 1.1, 1.1"}, "hopping along the step's foot": {"prefactor": "2.4e12, 2.4e12, 2.4e12, 2.4e12 (from vibrations of 2.3, 3.3 and 4.0 THz at the site, and 3.0 and 4.3 THz across the saddle)", "r²SCAN+rVV10": "3.9e6, 5.7e7, 1.2e9, 6.6e9", "PBEsol": "4.1e6, 5.9e7, 1.2e9, 6.7e9", "RPBE": "8.8e6, 1.1e8, 1.9e9, 9.5e9", "fastest_over_slowest": "2.3, 1.9, 1.6, 1.4"}, "descending by a hop": {"prefactor": "1.4e12, 1.4e12, 1.4e12, 1.4e12 (from vibrations of 1.7, 2.5 and 4.7 THz at the site, and 2.9 and 4.9 THz across the saddle)", "r²SCAN+rVV10": "7.3e0, 1.3e3, 5.2e5, 1.4e7", "PBEsol": "7.6e0, 1.4e3, 5.3e5, 1.4e7", "RPBE": "1.2e2, 1.2e4, 2.5e6, 4.7e7", "fastest_over_slowest": "16, 9.1, 4.8, 3.4"}, "descending by exchange": {"prefactor": "1.7e12, 1.7e12, 1.7e12, 1.7e12 (assumed to be that for hopping on the terrace, so these rates may be tenfold off or more)", "note": "The barrier is under 3 kT from 250 °C in RPBE, and from 400 °C in r²SCAN+rVV10 and PBEsol. The motion is then no longer by separate hops, and the rate is only a scale.", "r²SCAN+rVV10": "7.2e9, 2.1e10, 7.4e10, 1.5e11", "PBEsol": "5.5e9, 1.7e10, 6.4e10, 1.3e11", "RPBE": "2.0e10, 5.0e10, 1.4e11, 2.4e11", "fastest_over_slowest": "3.8, 2.9, 2.1, 1.8"}}, "sites_and_saddles_in_r²SCAN+rVV10": {"terrace site": {"nearest_neighbours_A": "2 Cu at 2.51, 1 Cu at 2.52", "distance_beyond_the_edge's_row_A": -3.57, "height_over_the_edge's_row_A": 2.07, "most_displaced_atom_of_the_slab": "Cu, by 0.09 Å", "adatom's_Bader_charge_e": 0.06, "adatom's_Hirshfeld_moment_muB": 0.0, "change_in_the_work_function_eV": -0.01, "atoms_around_the_adatom_A": "Sb 0.00 0.00 0.00; Cu 1.32 0.31 -2.11; Cu -1.32 0.31 -2.11; Cu 0.00 -1.90 -1.65; Cu 0.00 2.39 -2.45; Cu 2.51 -1.81 -1.63; Cu -2.51 -1.82 -1.63"}, "saddle on the terrace": {"energy_over_the_terrace_site_eV": 0.052, "nearest_neighbours_A": "1 Cu at 2.48, 1 Cu at 2.49, 1 Cu at 2.62", "distance_beyond_the_edge's_row_A": -2.98, "height_over_the_edge's_row_A": 2.09, "most_displaced_atom_of_the_slab": "Cu, by 0.13 Å", "adatom's_Bader_charge_e": 0.06, "adatom's_Hirshfeld_moment_muB": 0.0, "change_in_the_work_function_eV": -0.01, "adatom's_rough_share_of_the_motion_along_the_path": 0.82, "atoms_around_the_adatom_A": "Sb 0.00 0.00 0.00; Cu -1.02 -1.34 -1.82; Cu 0.34 0.93 -2.28; Cu 1.57 -1.23 -1.71; Cu -2.17 0.85 -2.15; Cu 0.30 -3.35 -1.44; Cu 2.84 0.87 -2.21; Cu 0.30 -0.98 -3.94; Cu -0.95 2.99 -2.64; Cu -3.49 -1.27 -1.80"}, "site at the brink": {"energy_over_the_terrace_site_eV": -0.1, "nearest_neighbours_A": "1 Cu at 2.47, 2 Cu at 2.54", "distance_beyond_the_edge's_row_A": -1.05, "height_over_the_edge's_row_A": 1.98, "most_displaced_atom_of_the_slab": "Cu, by 0.31 Å", "adatom's_Bader_charge_e": 0.02, "adatom's_Hirshfeld_moment_muB": 0.0, "change_in_the_work_function_eV": 0.07, "atoms_around_the_adatom_A": "Sb 0.00 0.00 0.00; Cu 0.00 -1.73 -1.76; Cu 1.28 0.70 -2.08; Cu -1.29 0.70 -2.07; Cu 2.48 -1.39 -1.67; Cu -2.49 -1.39 -1.67; Cu 0.00 2.78 -2.50; Cu 1.25 -1.23 -3.80; Cu -1.25 -1.23 -3.80"}, "saddle of the descent by a hop": {"energy_over_the_terrace_site_eV": 0.567, "nearest_neighbours_A": "2 Cu at 2.41", "distance_beyond_the_edge's_row_A": 0.97, "height_over_the_edge's_row_A": 1.74, "most_displaced_atom_of_the_slab": "Cu, by 0.11 Å", "adatom's_Bader_charge_e": 0.07, "adatom's_Hirshfeld_moment_muB": 0.0, "change_in_the_work_function_eV": 0.12, "adatom's_rough_share_of_the_motion_along_the_path": 0.95, "atoms_around_the_adatom_A": "Sb 0.00 0.00 0.00; Cu 1.36 0.57 -1.90; Cu -1.36 0.57 -1.90; Cu 0.00 2.66 -2.18; Cu 1.26 -1.35 -3.46; Cu -1.26 -1.35 -3.46; Cu 0.00 0.79 -3.96"}, "saddle of the descent by exchange": {"energy_over_the_terrace_site_eV": 0.039, "nearest_neighbours_A": "1 Cu at 2.45, 1 Cu at 2.52, 1 Cu at 2.59, 1 Cu at 2.74", "distance_beyond_the_edge's_row_A": -0.59, "height_over_the_edge's_row_A": 1.63, "most_displaced_atom_of_the_slab": "Cu, by 1.15 Å, with its neighbours 1 Cu at 2.25, 1 Cu at 2.39, 1 Sb at 2.45, 1 Cu at 2.57 Å", "adatom's_Bader_charge_e": -0.02, "adatom's_Hirshfeld_moment_muB": 0.0, "change_in_the_work_function_eV": 0.04, "adatom's_rough_share_of_the_motion_along_the_path": 0.22, "atoms_around_the_adatom_A": "Sb 0.00 0.00 0.00; Cu -0.62 -1.94 -1.36; Cu 1.13 1.28 -1.86; Cu -1.42 1.22 -1.79; Cu 2.20 -0.87 -1.39; Cu -2.74 -0.83 -1.39; Cu 1.06 -0.72 -3.51; Cu -1.39 -0.72 -3.49; Cu -0.15 3.33 -2.27"}, "site at the step's foot": {"energy_over_the_terrace_site_eV": -0.961, "nearest_neighbours_A": "3 Cu at 2.60, 2 Cu at 2.63", "distance_beyond_the_edge's_row_A": 2.3, "height_over_the_edge's_row_A": 0.21, "most_displaced_atom_of_the_slab": "Cu, by 0.07 Å", "adatom's_Bader_charge_e": 0.01, "adatom's_Hirshfeld_moment_muB": 0.0, "change_in_the_work_function_eV": 0.03, "atoms_around_the_adatom_A": "Sb 0.00 0.00 0.00; Cu 0.00 -1.88 -1.80; Cu -1.28 2.18 -0.61; Cu 1.28 2.18 -0.61; Cu 1.31 0.26 -2.26; Cu -1.31 0.26 -2.26; Cu 2.52 -1.87 -1.83; Cu -2.52 -1.87 -1.83; Cu 0.00 2.41 -2.72"}, "saddle along the step's foot": {"energy_over_the_terrace_site_eV": -0.618, "nearest_neighbours_A": "1 Cu at 2.51, 1 Cu at 2.57, 2 Cu at 2.66", "distance_beyond_the_edge's_row_A": 2.64, "height_over_the_edge's_row_A": 0.15, "most_displaced_atom_of_the_slab": "Cu, by 0.19 Å", "adatom's_Bader_charge_e": 0.02, "adatom's_Hirshfeld_moment_muB": 0.0, "change_in_the_work_function_eV": 0.02, "adatom's_rough_share_of_the_motion_along_the_path": 0.9, "atoms_around_the_adatom_A": "Sb 0.00 0.00 0.00; Cu 0.00 0.65 -2.42; Cu 0.00 2.49 -0.63; Cu -1.26 -1.51 -1.78; Cu 1.27 -1.51 -1.78; Cu -2.52 0.61 -2.22; Cu 2.52 0.61 -2.21; Cu -2.51 2.51 -0.63; Cu 2.51 2.51 -0.63; Cu 0.00 -3.65 -1.43; Cu 1.27 2.77 -2.74; Cu -1.27 2.77 -2.74; Cu 0.00 -1.20 -4.02"}}, "clean_surface": {"work_function_eV": {"r²SCAN+rVV10": 4.75, "PBEsol": 4.77, "RPBE": 4.43}}, "free_atom": {"moment_muB": {"r²SCAN+rVV10": 3.0, "PBEsol": 3.0, "RPBE": 3.0}}, "run_times": ["r²SCAN+rVV10 relaxation of a bulk metal in the DFT code (1 atoms): 8 s on 8 vCPUs (AMD EPYC).", "r²SCAN+rVV10 relaxation of a clean slab (80 atoms): 405 s on 16 vCPUs (AMD EPYC).", "search for sites and paths on the learned potential PET-MAD-S v1.6.0 (81 atoms): 183 s on 8 vCPUs (Intel Xeon).", "r²SCAN+rVV10 single points that steer the search in the DFT code, 4 runs (81 atoms): 10 to 18 s each on one H100.", "search for sites and paths on the learned potential PET-MAD-S v1.6.0, corrected to the DFT points so far, 3 runs (81 atoms): 147 to 611 s each on 8 vCPUs (AMD EPYC, Intel Xeon).", "r²SCAN+rVV10 points that settle a minimum, and its search for lower states, in the DFT code, 3 runs (81 atoms): 35 to 54 s each on one H100.", "r²SCAN+rVV10 points that settle a saddle, and its search for lower states, in the DFT code, 4 runs (81 atoms): 38 to 66 s each on one H100.", "r²SCAN+rVV10 single point of a clean slab, with the search for lower states, in the DFT code (80 atoms): 380 s on 16 vCPUs (AMD EPYC).", "r²SCAN+rVV10 states of a free atom in the DFT code (1 atoms): 40 s on 8 vCPUs (AMD EPYC).", "r²SCAN+rVV10 single points for the adatom's vibrations in the DFT code, 6 runs (81 atoms): 20 to 31 s each on one H100.", "PBEsol relaxation of a bulk metal in the DFT code (1 atoms): 7 s on 8 vCPUs (AMD EPYC).", "PBEsol relaxation of a clean slab, 2 runs (80 atoms): 28 to 211 s each on 16 vCPUs (AMD EPYC).", "PBEsol single point of a clean slab, with the search for lower states, in the DFT code (80 atoms): 246 s on 16 vCPUs (AMD EPYC).", "PBEsol states of a free atom in the DFT code (1 atoms): 12 s on 8 vCPUs (AMD EPYC).", "PBEsol points that settle a minimum, and its search for lower states, in the DFT code, 3 runs (81 atoms): 27 to 50 s each on one H100.", "PBEsol points that settle a saddle, and its search for lower states, in the DFT code, 4 runs (81 atoms): 30 to 36 s each on one H100.", "RPBE relaxation of a bulk metal in the DFT code (1 atoms): 6 s on 8 vCPUs (AMD EPYC).", "RPBE relaxation of a clean slab, 2 runs (80 atoms): 34 to 251 s each on 16 vCPUs (AMD EPYC).", "RPBE single point of a clean slab, with the search for lower states, in the DFT code (80 atoms): 239 s on 16 vCPUs (AMD EPYC).", "RPBE states of a free atom in the DFT code (1 atoms): 14 s on 8 vCPUs (AMD EPYC).", "RPBE points that settle a minimum, and its search for lower states, in the DFT code, 3 runs (81 atoms): 33 to 72 s each on one H100.", "RPBE points that settle a saddle, and its search for lower states, in the DFT code, 4 runs (81 atoms): 30 to 37 s each on one H100."]}